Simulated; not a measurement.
{"formula": "Y6SiSe5", "space_group": "C2/m", "property": "electric field gradients and quadrupole couplings", "method": {"name": "r²SCAN", "program": "dft", "known_error": "In our tests on 74 crystals, 83 quadrupole couplings of various elements lay typically 10% from the measured ones, and within 25% four times in five, though small ones can be far off."}, "notes": ["The gradients are for atoms at rest. Vzz is the tensor's principal value of largest size. A site's number counts its element's sites in the structure's order."], "caution": "Some of these results are doubtful; see the notes after them.", "values": {"sites": {"Y1": {"Vzz_1e21_V_per_m2": -4.42, "asymmetry": 0.01}, "Y2": {"Vzz_1e21_V_per_m2": -4.44, "asymmetry": 0.05}, "Si": {"Vzz_1e21_V_per_m2": 0.08, "asymmetry": 0.06}, "Se1": {"Vzz_1e21_V_per_m2": 3.67, "asymmetry": 0.4, "Vzz_axis": "towards a neighbouring Y"}, "Se2": {"Vzz_1e21_V_per_m2": 0.83, "asymmetry": 0.03, "Vzz_axis": "at 51° to its shortest bond (to Y)"}, "Se3": {"Vzz_1e21_V_per_m2": -2.26, "asymmetry": 0.1, "Vzz_axis": "towards a neighbouring Y"}}}, "structure": {"cell": {"a": 7.096, "b": 12.279, "c": 7.084, "beta": 109.44}, "sites": [["Y", "4i", 0.2382, 0, 0.7591], ["Y", "8j", 0.2393, 0.1596, 0.2406], ["Si", "2a", 0, 0, 0], ["Se", "2d", 0, 0.5, 0.5], ["Se", "4g", 0, 0.3339, 0], ["Se", "4h", 0, 0.1705, 0.5]], "relaxed_in": "r²SCAN", "starting_structure": "a calculated one from the Alexandria database"}, "ground_state": {"method": "r²SCAN", "program": "dft", "energy_above_hull_meV_per_atom": 0, "magnetic_order": "none"}, "notes_on_the_results": {"notes": ["At Se2, a coarser mesh of k-points changes the gradient by 6%.", "By Löwdin's projections, Se1's p orbital along the axis of Vzz holds 1.57 electrons, and the two across it 1.58 each on average; Se2's p orbital along the axis of Vzz holds 1.58 electrons, and the two across it 1.57 each on average; Se3's p orbital along the axis of Vzz holds 1.58 electrons, and the two across it 1.58 each on average. These counts move charge from anions to cations, so they compare only between sites with like neighbours, and to about 0.03 electron. In our tests an imbalance of under 0.2 electron followed the gradient poorly.", "At Y1, Y2 and Si, a coarser mesh of k-points may change the gradient by up to a quarter, or by 0.04 × 10²¹ V/m² where it is small."]}, "run_times": {"this_property": ["r²SCAN single point with electric field gradients, 2 runs (12 atoms): 13 s (288 k-points) and 27 s (9×9×9 k-mesh) on 16 vCPUs (AMD EPYC).", "r²SCAN single point (12 atoms, 288 k-points): 22 s on 16 vCPUs (AMD EPYC).", "Together these used 17 vCPU-minutes."]}}